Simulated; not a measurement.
{"formula": "Zr2CoNi6", "space_group": "C2/m", "property": "Bader charges", "method": {"name": "r²SCAN, with Bader's analysis of the density", "program": "our DFT code", "known_error": "In our tests on over 100 crystals, our DFT code's and VASP's mean charges of an element differed by 0.01 e in the median, and by about 0.3 e at most, in perchlorates, where our DFT code's match a calculation with all the electrons."}, "notes": ["Sites are numbered by element in the order of the structure's list, and are given only where an element's atoms differ by 0.05 e or more.", "A Bader charge is not an oxidation state: in a salt it's usually smaller, and in an alloy it also counts how the atoms share the space.", "Our own script averages the atoms' charges, and gives any maximum of the density on a bond between two like atoms of a non-metal or metalloid to those atoms.", "Electrons between the atoms, as in an electride, count as an atom's unless the density has a maximum there.", "The remaining notes are on the crystal's structure and ground state.", "r²SCAN puts the magnetic metals Cr, Fe and Co too low in energy beside many of their compounds, so one that has been made can seem unstable, most of all where that element is among its competing phases.", "r²SCAN can give a metal moments that are too large, or that the real one lacks, and can choose the wrong order."], "caution": "The crystal's structure or ground state is in some doubt; see the notes after the results.", "values": {"mean_charges_e": {"Zr": 1.62, "Co": -0.28, "Ni": -0.49}, "charges_of_unlike_sites_e": {"Ni1": -0.46, "Ni2": -0.51}, "mean_basin_volumes_Å3": {"Zr": 13.0, "Co": 12.0, "Ni": 12.7}}, "structure": {"cell": {"a": 4.673, "b": 8.105, "c": 6.265, "beta": 105.39}, "sites": [["Zr", "4i", 0.3964, 0, 0.7274], ["Co", "2a", 0, 0, 0], ["Ni", "4e", 0.25, 0.25, 0], ["Ni", "8j", 0.1204, 0.1668, 0.3438]], "relaxed_in": "r²SCAN", "starting_structure": "a calculated one, made by putting other elements into a structure from the Materials Project or the Crystallography Open Database and relaxing it with the learned potential PET-OMat"}, "ground_state": {"method": "r²SCAN", "program": "our DFT code", "energy_above_hull_meV_per_atom": 35, "magnetic_order": "ferromagnetic", "kind_of_order_is_decided_in_this_method": false}, "notes_on_the_results": {"notes": ["The remaining notes are on the crystal's structure and ground state.", "The magnetic order is undecided, since the lowest states are too close to rank with confidence."]}, "run_times": {"this_property": ["Our DFT code, r²SCAN single point with Bader charges (9 atoms, 768 k-points, spin-polarised): 65 s on 16 vCPUs (AMD EPYC)."]}}